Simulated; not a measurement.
{"formula": "Ti3MnCo4", "space_group": "R-3m", "property": "electric field gradients and quadrupole couplings", "method": {"name": "r²SCAN", "program": "dft", "known_error": "In our tests on 74 crystals, none a known magnet or with a U, 83 quadrupole couplings lay typically 10% from the measured ones, but small ones can be far off, and in four salts with nearly degenerate d orbitals Fe's Mössbauer splittings were mostly 1.6 to 3 times too large."}, "notes": ["The gradients are for atoms at rest. Vzz is the tensor's principal value of largest size. A coupling is the size of eQVzz/h, for the isotope's tabulated quadrupole moment Q (Stone, IAEA, INDC(NDS)-0833, 2021). A site's number counts its element's sites in the structure's order.", "The gradients are those of the magnetic state, whose order, uneven filling of the orbitals or slight distortion can give a site a gradient or an asymmetry that the structure's symmetry forbids. Where it makes a site's atoms differ, the largest is given. An NQR line leaves out the hyperfine field of that order, which would split it.", "The remaining notes are on the crystal's structure and ground state.", "r²SCAN can give a metal moments that are too large, or that the real one lacks, and can choose the wrong order."], "caution": "Some of these results are doubtful; see the notes after them.", "structure": {"cell": {"a": 4.189, "c": 20.434}, "sites": [["Ti", "3a", 0, 0, 0], ["Ti", "6c", 0, 0, 0.2468], ["Mn", "3b", 0, 0, 0.5], ["Co", "6c", 0, 0, 0.1237], ["Co", "6c", 0, 0, 0.374]], "relaxed_in": "r²SCAN", "starting_structure": "a calculated one from the Alexandria database"}, "values": {"sites": {"Ti1": {"Vzz_1e21_V_per_m2": 0.75, "asymmetry": 0.0, "isotope": "49Ti", "quadrupole_coupling_size_MHz": 4.48, "highest_NQR_line_MHz": 0.96}, "Ti2": {"Vzz_1e21_V_per_m2": 0.47, "asymmetry": 0.0, "isotope": "49Ti", "quadrupole_coupling_size_MHz": 2.81, "highest_NQR_line_MHz": 0.601}, "Mn": {"Vzz_1e21_V_per_m2": 0.27, "asymmetry": 0.0, "isotope": "55Mn", "quadrupole_coupling_size_MHz": 2.14, "highest_NQR_line_MHz": 0.641}, "Co1": {"Vzz_1e21_V_per_m2": 2.64, "asymmetry": 0.0, "Vzz_axis": "along c (towards a neighbouring Ti)", "isotope": "59Co", "quadrupole_coupling_size_MHz": 26.9, "highest_NQR_line_MHz": 5.75}, "Co2": {"Vzz_1e21_V_per_m2": -1.1, "asymmetry": 0.0, "Vzz_axis": "along c (along its bonds to Mn and Ti)", "isotope": "59Co", "quadrupole_coupling_size_MHz": 11.1, "highest_NQR_line_MHz": 2.39}}}, "ground_state": {"method": "r²SCAN", "program": "dft", "energy_above_hull_meV_per_atom": 0, "magnetic_order": "ferromagnetic"}, "notes_on_the_results": {"notes": ["By Löwdin's projections, Co1's d orbitals hold 7.83 electrons, and dxy + dx²−y² − (dxz + dyz)/2 − dz² is +0.02, with z along the axis of Vzz; Co2's d orbitals hold 7.80 electrons, and dxy + dx²−y² − (dxz + dyz)/2 − dz² is −0.01, with z along the axis of Vzz. These counts move charge from anions to cations, so they compare only between sites with like neighbours, and to about 0.03 electron. A positive imbalance makes Vzz more positive, but uneven p orbitals, which aren't counted, often outweigh it.", "At Ti1, Ti2 and Mn, a coarser mesh of k-points may change the gradient by up to a quarter, or by 0.04 × 10²¹ V/m² where it is small."]}, "run_times": {"this_property": ["r²SCAN single point with electric field gradients, 2 runs (8 atoms, spin-polarised): 82 s (2,048 k-points) and 1.7 min (4,000 k-points) on 16 vCPUs (AMD EPYC).", "r²SCAN single point (8 atoms, 864 k-points, spin-polarised): 89 s on 4 vCPUs (AMD EPYC).", "Together these used 55 vCPU-minutes."]}}